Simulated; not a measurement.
{"formula": "Zn2CrF6", "space_group": "P2_1/c", "property": "magnetic ground state among collinear orders", "method": {"name": "r²SCAN+U (U = 1 eV on Cr)", "program": "dft", "known_error": "On oxides and halides with a U in our tests, it told rightly whether a magnet has a net moment or is an antiferromagnet in 158 of 184, missed measured ordered moments by 0.3 μB on average, and gave an order to 10 of 11 that really have none. Its competing phases and elements may have used any of our builds. Put on one zero, their energies agreed within 0.13 meV per atom in nine of ten, but about one magnetic run in fifty ended in another state."}, "notes": ["The moments are spins alone, and a site's is that within a sphere whose radius is about 0.4 of its atom's shortest bond.", "In our tests on five chlorides and bromides, the gap in r²SCAN with a U was up to 1.5 eV too narrow. We have tested no fluoride, whose gap may be several eV too narrow."], "caution": "Some of these results are doubtful; see the notes after them.", "structure": {"cell": {"a": 5.359, "b": 4.705, "c": 10.171, "beta": 118.19}, "sites": [["Zn", "4e", 0.3223, 0.0329, 0.8145], ["Cr", "2a", 0, 0, 0], ["F", "4e", 0.0043, 0.2079, 0.1752], ["F", "4e", 0.3337, 0.1901, 0.0047], ["F", "4e", 0.3623, 0.7227, 0.1754]], "relaxed_in": "r²SCAN+U (U = 1 eV on Cr)", "starting_structure": "a calculated one from the Alexandria database"}, "values": {"magnetic_order": "ferromagnetic", "kind_of_order_is_decided_in_this_method": false, "net_moment_μB_per_formula_unit": 4.0, "magnetisation_T": 0.41, "site_moments_μB": {"Cr": 3.12}, "list_of_orders": [{"order": "parallel spins", "energy_meV_per_magnetic_atom": 0}, {"order": "spins opposed in none of the Cr–Cr pairs at 4.71 Å, all at 5.36 Å and all at 5.60 Å", "energy_meV_per_magnetic_atom": 0.1}, {"order": "spins opposed in none of the Cr–Cr pairs at 4.71 Å, none at 5.36 Å and half at 5.60 Å", "energy_meV_per_magnetic_atom": 0.2}, {"order": "spins opposed in none of the Cr–Cr pairs at 4.71 Å, all at 5.36 Å and half at 5.60 Å", "energy_meV_per_magnetic_atom": 0.2}, {"order": "spins opposed in all of the Cr–Cr pairs at 4.71 Å, none at 5.36 Å and half at 5.60 Å", "energy_meV_per_magnetic_atom": 0.3}]}, "ground_state": {"method": "r²SCAN+U", "program": "dft", "energy_above_hull_meV_per_atom": 80}, "notes_on_the_results": {"notes": ["By their coarse meshes of k-points, the list's energies can be several meV off.", "The lowest orders that were compared lie within 1 meV per magnetic atom of each other, so in this method the crystal would order only below about 10 K, if at all, unless other pairs of spins couple more strongly.", "The magnetic order is undecided, since the lowest states are too close to rank with confidence. One of them has opposed spins and no net moment, and the values are for another.", "This is the lowest state found from eight collinear starts. The list's distances and energies, per Cr, are from rougher runs with fewer k-points, on the structure relaxed from parallel spins. The gap depends on the order: in r²SCAN+U and on the same k-points, another state, with opposed spins and no net moment, has a gap that is 0.06 eV wider. The list leaves out further states, from +0.3 up.", "The electrons with a U may settle in several states, and this is the lowest that a search found in this cell."]}}